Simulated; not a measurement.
{"formula": "SrCuRuO6", "space_group": "C2", "property": "Bader charges", "method": {"name": "r²SCAN+U (U = 3 eV on Cu), with Bader's analysis of the density", "program": "our DFT code", "known_error": "In our tests on over 100 crystals, our DFT code's and VASP's mean charges of an element differed by 0.01 e in the median, and by about 0.3 e at most, in perchlorates, where our DFT code's match a calculation with all the electrons."}, "notes": ["Sites are numbered by element in the order of the structure's list, and are given only where an element's atoms differ by 0.05 e or more.", "A Bader charge is not an oxidation state: in a salt it's usually smaller, and in an alloy it also counts how the atoms share the space.", "Our own script averages the atoms' charges, and gives any maximum of the density on a bond between two like atoms of a non-metal or metalloid to those atoms.", "The remaining notes are on the crystal's structure and ground state.", "r²SCAN+U can choose the wrong magnetic order, or give one to a crystal that really has none."], "caution": "The crystal's structure or ground state is in some doubt; see the notes after the results.", "values": {"mean_charges_e": {"Sr": 1.71, "Cu": 1.33, "Ru": 2.36, "O": -0.9}, "charges_of_unlike_sites_e": {"O1": -0.92, "O2": -0.82, "O3": -0.96}, "mean_basin_volumes_Å3": {"Sr": 17.5, "Cu": 8.4, "Ru": 9.2, "O": 14.2}}, "structure": {"cell": {"a": 5.41, "b": 8.54, "c": 5.232, "beta": 95.14}, "sites": [["Sr", "2a", 0, 0, 0], ["Cu", "2b", 0, 0.6959, 0.5], ["Ru", "2b", 0, 0.3522, 0.5], ["O", "4c", 0.1151, 0.5373, 0.7024], ["O", "4c", 0.1563, 0.2463, 0.7518], ["O", "4c", 0.1942, 0.8499, 0.6662]], "relaxed_in": "r²SCAN+U (U = 3 eV on Cu)", "starting_structure": "a calculated one from the Alexandria database"}, "ground_state": {"method": "r²SCAN+U", "program": "our DFT code", "energy_above_hull_meV_per_atom": 113, "magnetic_order": "ferromagnetic", "kind_of_order_is_decided_in_this_method": false}, "notes_on_the_results": {"notes": ["The remaining notes are on the crystal's structure and ground state.", "The magnetic order is undecided, since the lowest states are too close to rank with confidence.", "The gap depends on the order: in r²SCAN+U and on the same k-points, another state, with opposed spins and no net moment, has a gap of 0.31 eV.", "The crystal has moments on Ru, which has no U, and in our tests on such compounds so narrow a gap in r²SCAN+U was typically a seventh of HSE06's.", "The ground state leaves out spin–orbit coupling, which is strong on Ru, and can change or remove the moments, and with them the order and any gap."]}, "run_times": {"this_property": ["Our DFT code, r²SCAN+U single point with Bader charges (9 atoms, 960 k-points, spin-polarised): 88 s on 16 vCPUs (AMD EPYC)."]}}